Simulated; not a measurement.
{"formula": "Zr5Al3C", "space_group": "P6_3/mcm", "property": "a calculation that gave no result", "of": {"calculation": "a core-hole calculation", "settings": {"element": "C", "functional": "hse06"}}, "method": {"name": "a core-hole calculation in HSE06, for the crystal as relaxed in r²SCAN", "program": "dft"}, "structure": {"cell": {"a": 8.317, "c": 5.628}, "sites": [["Zr", "4d", "1/3", "2/3", 0], ["Zr", "6g", 0.223, 0, 0.25], ["Al", "6g", 0.5992, 0, 0.25], ["C", "2b", 0, 0, 0]], "relaxed_in": "r²SCAN", "starting_structure": "a calculated one from the Materials Project"}, "ground_state": {"method": "r²SCAN", "program": "dft", "energy_above_hull_meV_per_atom": 61, "magnetic_order": "none"}, "notes_on_the_results": {"notes": ["The DFT code gave no binding energy, since with the hole the supercell's moments or occupations changed by more than it allows for a hole."]}, "run_times": {"this_calculation": ["HSE06 single point (18 atoms, 108 k-points): 60 s on 16 vCPUs (AMD EPYC).", "HSE06 ΔSCF core-level binding energy from a ground state and a spin-polarised core-hole run, with its final state rejected (72 atoms, 3×3×3 k-mesh): 2.0 h on 32 vCPUs (Intel Xeon).", "Together these used 66 vCPU-hours."]}}